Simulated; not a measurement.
{"formula": "Cs2MnF5", "space_group": "P4/mmm", "property": "band gap and magnetic moments under pressure", "method": {"name": "r²SCAN+U (U = 1.7 eV on Mn), from cells of slightly less and more volume with the shape and atoms relaxed, at 0 K", "program": "dft", "known_error": "In our tests of r²SCAN on nine mostly stiff crystals without moments, the gap's dE/d ln V was on average 1.0 eV from the measured one and its dE/dP 7 meV per GPa, though a soft crystal's error per GPa can be many times that, and those tests say nothing of a magnet's slopes."}, "notes": ["The remaining notes are on the crystal's structure and ground state.", "In our tests on five chlorides and bromides, the gap in r²SCAN with a U was up to 1.5 eV too narrow. We have tested no fluoride, whose gap may be several eV too narrow.", "r²SCAN+U can choose the wrong magnetic order, or give one to a crystal that really has none."], "caution": "Some of these results are doubtful; see the notes after them.", "structure": {"cell": {"a": 6.382, "c": 4.268}, "sites": [["Cs", "2e", 0, 0.5, 0.5], ["Mn", "1a", 0, 0, 0], ["F", "1b", 0, 0, 0.5], ["F", "4j", 0.2068, 0.2068, 0]], "relaxed_in": "r²SCAN+U (U = 1.7 eV on Mn)", "starting_structure": "a calculated one from the Materials Project"}, "values": {"gap_slope_with_pressure_meV_per_GPa": 15.4, "gap_slope_with_log_volume_eV": -0.33, "least_direct_gap_slope_with_log_volume_eV": -0.37, "log_moment_slope_with_log_volume": 0.02, "hydrostatic_bulk_modulus_GPa": 21.6}, "ground_state": {"method": "r²SCAN+U", "program": "dft", "energy_above_hull_meV_per_atom": 0, "band_gap_eV": 2.37, "magnetic_order": "antiferromagnetic"}, "notes_on_the_results": {"notes": ["With 2% less and more volume (steps of 0.02 in ln V), and the shape and atoms relaxed, in the same magnetic order, the pressure changes by +0.46 and −0.41 GPa, which is a bulk modulus of 21.6 GPa. Each 1% of volume changes a by 0.45% and c by 0.11%.", "The r²SCAN+U gap changes by +7 meV when squeezed and by −6 meV when stretched, so dE/d ln V is −0.33 eV and dE/dP is 15.4 meV per GPa.", "The least direct gap changes by +8 meV when squeezed and by −7 meV when stretched, so its dE/d ln V is −0.37 eV and its dE/dP is 17.1 meV per GPa.", "The integral of the spin density's size, which is 0.51 μB per atom, changes by −0.05% when squeezed and by +0.04% when stretched, so d ln m/d ln V is 0.02.", "A slope of under 1 eV in the volume is within the method's error, so even its sign is unsure.", "The remaining notes are on the crystal's structure and ground state.", "An estimate puts this formula's other structure higher. It rests on a stored DFT result in the DFT code's r²SCAN+U+rVV10, shifted by a fit to the scale of the DFT code's r²SCAN+U. Only the shift depends on a structure that a learned potential relaxed."]}, "run_times": {"this_property": ["r²SCAN+U relaxation in a fixed cell, 5 runs (16 atoms, 5×5×5 k-mesh, spin-polarised): from 10 s (1 step) to 21 s (3 steps) on 16 vCPUs (AMD EPYC), summing to 71 s.", "r²SCAN+U single point with band energies, 3 runs (16 atoms, 5×5×5 k-mesh, bands at 15 k-points, spin-polarised): 9 to 11 s each on 16 vCPUs (AMD EPYC), summing to 30 s.", "Together these used 27 vCPU-minutes."]}}